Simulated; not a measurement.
{"formula": "ZrCl4", "space_group": "P2/c", "property": "surface energy and band edges", "of": {"face": "(0 1 0)", "termination": "2 Cl, with Zr at 1.48 Å beneath it as cut"}, "method": {"name": "r²SCAN+rVV10 on a slab, with HSE06 for the band edges that are marked so", "program": "dft", "known_error": "In our tests on ten faces, ionisation energies were on average 0.4 eV off in HSE06 and 0.8 in r²SCAN, and up to 1.1 and 1.7 too low (MgO), and seven faces' affinities 0.3 and 0.4 eV off on average, and up to 0.9 and 1.2; the surface energy is untested."}, "notes": ["Layers, chains or molecules can stay where the learned potential left them, with forces under the limit, so the outer atoms' moves are unsure.", "The cut breaks no bond between nearest neighbours.", "The slab is bare and stoichiometric. A learned potential (PET-OMat) chose its cut and starting positions, from which r²SCAN+rVV10 relaxed it, with its middle held. A reconstruction may have been missed.", "The remaining notes are on the crystal's structure and ground state.", "The gap of a halide in r²SCAN+rVV10 is typically 25 to 35% too narrow, by our tests."], "structure": {"cell": {"a": 6.307, "b": 7.341, "c": 6.214, "beta": 109.05}, "sites": [["Zr", "2e", 0, 0.1672, 0.25], ["Cl", "4g", 0.2306, 0.1093, 0.9973], ["Cl", "4g", 0.2572, 0.3684, 0.4852]], "relaxed_in": "r²SCAN+rVV10", "starting_structure": "a measured one from the Crystallography Open Database", "slab": {"atoms": 30, "thickness_A": 22.0, "surface_cell": {"a": 6.21, "b": 6.31, "gamma": 109.0}}}, "values": {"surface_energy_J_per_m2": 0.1, "ionisation_energy_eV": 8.41, "electron_affinity_eV": 4.49, "ionisation_energy_hse06_eV": 8.99, "electron_affinity_hse06_eV": 4.21, "gap_at_face_eV": 3.92, "tensile_surface_stress_averaged_over_directions_N_per_m": 0.0, "outer_atoms_move_out_from_slab_middle_A": {"Cl": 0.02}}, "ground_state": {"method": "r²SCAN+rVV10", "program": "dft", "energy_above_hull_meV_per_atom": 0, "magnetic_order": "none"}, "run_times": {"this_property": ["The learned potential PET-OMat, first guess at the structure, which DFT may not use (10 atoms): 11 s on 4 vCPUs (AMD EPYC).", "The learned potential PET-OMat, screening and relaxations of candidate slabs, 3 runs (at most 128 atoms): from 29 s (1 face) to 4.0 min (14 faces) on 16 vCPUs, summing to 5.8 min.", "r²SCAN+rVV10 relaxation in a fixed cell, 6 runs (cell with vacuum): from 5 s (20 atoms, 9 k-points, 5 steps) to 21 s (30 atoms, 6 k-points, 4 steps) on 16 vCPUs, summing to 94 s.", "r²SCAN+rVV10 single point, 7 runs (cell with vacuum): from 7 s (30 atoms, 12 k-points) to 23 s (50 atoms, 12 k-points) on 16 vCPUs, summing to 97 s.", "r²SCAN+rVV10 single point, 5 runs: from 9 s (10 atoms, 60 k-points) to 36 s (30 atoms, 4 k-points, cell with vacuum) on 4 vCPUs (Intel Xeon), summing to 90 s.", "r²SCAN+rVV10 single point with band energies, 3 runs (cell with vacuum): from 34 s (40 atoms, 12 k-points, bands at 16 k-points) to 43 s (50 atoms, 12 k-points, bands at 17 k-points) on 16 vCPUs (Intel Xeon), summing to 2.0 min.", "r²SCAN+rVV10 single point with band energies, 2 runs (10 atoms, bands at 1 k-point): 12 s (3×3×3 k-mesh) and 14 s (36 k-points) on 4 vCPUs (Intel Xeon).", "HSE06 single point with band energies (10 atoms, 3×3×3 k-mesh, bands at 5 k-points): 21 s on 16 vCPUs (Intel Xeon).", "HSE06 single point, 3 runs (4 k-points, cell with vacuum): from 15 s (20 atoms) to 39 s (30 atoms) on 16 vCPUs (Intel Xeon), summing to 85 s.", "Together these used 3.5 vCPU-hours.", "These runs were for 3 cuts of its faces together."]}}